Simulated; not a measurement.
{"formula": "IrSn", "space_group": "P6/mmm", "property": "Bader charges", "method": {"name": "r²SCAN, with Bader's analysis of the density", "program": "our DFT code", "known_error": "In our tests on over 100 crystals, our DFT code's and VASP's mean charges of an element differed by 0.01 e in the median, and by about 0.3 e at most, in perchlorates, where our DFT code's match a calculation with all the electrons."}, "notes": ["A Bader charge is not an oxidation state: in a salt it's usually smaller, and in an alloy it also counts how the atoms share the space.", "Our own script averages the atoms' charges, and gives any maximum of the density on a bond between two like atoms of a non-metal or metalloid to those atoms.", "Electrons between the atoms, as in an electride, count as an atom's unless the density has a maximum there.", "The values leave out spin–orbit coupling."], "structure": {"cell": {"a": 5.62, "c": 4.342}, "sites": [["Ir", "3f", 0.5, 0, 0], ["Sn", "1a", 0, 0, 0], ["Sn", "2d", "1/3", "2/3", 0.5]], "relaxed_in": "r²SCAN", "starting_structure": "a guess, made by putting other elements into another crystal's structure, and relaxing or resizing it with learned potentials"}, "values": {"mean_charges_e": {"Ir": -0.85, "Sn": 0.85}, "mean_basin_volumes_Å3": {"Ir": 20.1, "Sn": 19.4}}, "ground_state": {"method": "r²SCAN", "program": "our DFT code", "energy_above_hull_meV_per_atom": 78, "magnetic_order": "none"}, "notes_on_the_results": {"notes": ["The remaining notes are on the crystal's structure and ground state.", "The crystal lies 78 meV per atom above another structure of this formula, a measured one (COD 1522618) in space group P6_3/mmc."]}, "run_times": {"this_property": ["Our DFT code, r²SCAN single point with Bader charges (6 atoms, 972 k-points): 10 s on 4 vCPUs (AMD EPYC)."]}}